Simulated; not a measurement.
{"material": "amorphous SiO₂/largely crystalline HfO₂ with an oxide layer of 75% Lu and 25% Be", "family": "dipole layers between amorphous silica and largely crystalline hafnia", "design": {"dopant": "Lu", "codopant": "Be", "share": 25}, "added_cations_1e14_per_cm2": {"Be": 1.81, "Lu": 5.44}, "method": "Learned potentials made this structure. NEP89 quenched the two films, and PET-MAD relaxed them, and then, with every mass set to 25 u, melted the middle of the stack at 5000 K, held it at 3200 K for 4.5 ps, cooled it to 1400 K in 9 ps and then to 100 K, and relaxed it. r²SCAN at 500 eV (PAW, Γ point, dipole correction) then relaxed it for up to 12 steps, towards 0.12 eV/Å. Atoms tagged 0 stayed where the potentials put them, and those tagged 2 moved as one body. The undoped stacks' and crystalline oxides' values were calculated beforehand in the DFT code, with the same PAW files. A threshold shift is the vacuum step of a blank, which is the same stack with a layer of HfO₂, less this stack's.", "check_against_measurements": "This method missed its check: for six elements, differences between mean shifts were 0.32 V off, where 0.25 was allowed and predicting no change gives 0.44. That supports a large change's direction, and not its size. The other quantities are unchecked. No measured shift was compared for Be. No measured shift was compared for Lu.", "limits": "There is no silicon channel, gate metal or fixed charge, and the layer was put at the interface by hand. The potentials have no explicit long-range electrostatics. PET-MAD's energies favour large dipoles more than r²SCAN's do, so it probably exaggerates differences between layers. The slab's free faces can set its gap. The melt's height is fixed by an assumed volume for each oxide, which the added thickness mostly repeats.", "note": "This is one small glass. Its step scatters from glass to glass by 0.6 to 1.2 V, depending on the layer, so only the mean of many is a prediction. A state's shares are as the DFT code divides it among the atoms, and another division would give other shares.", "zero_of_the_shifts": "The blank only adds HfO₂ to HfO₂, which should shift nothing, yet its vacuum step lies 0.26 ± 0.05 V from that of the stack with no layer, for an unknown cause. So the zero of these shifts is unsure by about that much, and those from the blank were mostly more negative than the measured ones. This layer's mean shift is negative from the blank and positive from the stack with no layer, so the calculation doesn't show which way it moves a threshold.", "threshold_shift_of_all_cells_V": {"mean": -0.246, "standard_error": 0.077, "cells": 128, "mean_from_the_stack_with_no_layer": 0.019}, "r2SCAN": {"vacuum_step_hafnia_less_silica_eV": -1.36, "slab_gap_eV": 4.166, "highest_filled_state_shares": {"O": 0.89, "Si": 0.03, "Hf": 0.0, "Be": 0.0, "Lu": 0.08}, "lowest_empty_state_shares": {"O": 0.39, "Si": 0.0, "Hf": 0.61, "Be": 0.0, "Lu": 0.0}, "threshold_shift_V": 0.071, "largest_force_left_eV_per_angstrom": 0.102, "dopants": {"Be": {"effective_coordination_number": 2.99, "oxygen_bond_angstrom": 1.553, "share_of_its_oxygens_on_Si": 0.6, "share_of_its_oxygens_on_Hf": 0.2}, "Lu": {"effective_coordination_number": 5.22, "oxygen_bond_angstrom": 2.195, "share_of_its_oxygens_on_Si": 0.65, "share_of_its_oxygens_on_Hf": 0.38}}, "Si_O_Si_bridges": 38, "oxygens_on_one_Si": 20, "O_O_bonds": 0}, "structure_from_the_learned_potentials": {"cell_angstrom": [10.5, 10.5, 28.0], "elements": "O O O Si O Si Si Si Si O O O Si O O Si O O Si O Si O O Si O Si O Si O Si O O O O O Si O O Si O Si O O O O O O Si O O O O O O O Si O Si Si Si Si O Si O O O O O Si O O O O Hf O Hf Hf O O O O O O O O O Hf Hf O O O Hf O Hf O O O O Hf O Hf O O O Hf O Hf Hf O O O O Hf Hf Hf O Hf Hf O Hf O O O Hf Hf Hf O O O Hf O Hf O O O O O O O O Hf O O O O O Be O O O Lu Lu O O Lu O O Lu O Lu O Be Lu", "tags": "1010011110010111110000110000100011111101010100100001000111101011010101002212212212222111212111222221221121112122122111121111221212211121211112221111111111111111111", "positions_angstrom": [[3.789, 3.25, 11.195], [8.64, 5.703, 7.299], [1.716, 9.652, 8.819], [5.654, 4.928, 6.489], [6.681, 10.021, 8.598], [5.378, 0.462, 8.6], [8.435, 5.568, 11.126], [3.489, 4.842, 11.328], [1.624, 4.774, 9.032], [6.353, 4.644, 7.935], [8.553, 8.902, 7.18], [1.278, 2.288, 12.156], [1.719, 0.686, 8.28], [8.627, 4.537, 12.458], [7.234, 6.563, 11.501], [9.411, 0.268, 10.891], [5.053, 1.292, 9.922], [8.108, 10.485, 11.725], [2.967, 1.622, 5.711], [2.766, 3.223, 5.4], [8.082, 9.222, 8.678], [2.188, 3.916, 7.768], [8.436, 7.9, 9.51], [0.727, 2.428, 10.673], [8.873, 7.211, 5.152], [7.969, 4.474, 8.146], [9.904, 9.843, 5.14], [2.728, 4.519, 6.353], [9.903, 6.334, 11.141], [0.227, 0.651, 5.681], [0.451, 7.987, 6.521], [4.494, 1.259, 5.217], [5.083, 8.313, 11.72], [9.282, 10.168, 9.347], [8.256, 4.689, 9.738], [3.051, 8.703, 8.848], [1.612, 1.61, 9.57], [4.865, 5.663, 11.44], [8.563, 2.838, 5.758], [1.7, 9.827, 17.307], [8.208, 5.837, 5.728], [7.663, 4.786, 15.123], [2.876, 1.287, 7.305], [6.038, 2.298, 12.203], [8.455, 3.114, 7.372], [5.592, 3.574, 5.624], [2.867, 5.295, 9.872], [9.53, 8.482, 5.967], [0.432, 0.506, 7.296], [6.58, 5.996, 5.681], [1.726, 0.815, 5.018], [2.832, 8.055, 10.299], [4.114, 5.325, 6.615], [0.811, 6.047, 8.307], [7.326, 1.817, 5.342], [5.738, 6.868, 12.064], [3.922, 0.742, 12.224], [9.662, 10.062, 15.321], [4.715, 1.93, 11.412], [1.43, 6.865, 7.055], [8.596, 3.961, 14.042], [1.761, 5.754, 5.904], [9.336, 7.171, 15.454], [0.656, 3.95, 10.044], [8.563, 4.352, 5.072], [3.009, 9.071, 12.891], [5.712, 1.647, 7.456], [4.245, 9.741, 8.464], [5.797, 2.002, 5.885], [8.095, 10.176, 14.922], [2.737, 7.598, 7.686], [9.898, 2.016, 5.377], [8.348, 3.012, 21.168], [9.822, 10.011, 22.553], [4.029, 2.66, 17.848], [9.823, 3.011, 22.553], [1.984, 8.261, 21.45], [6.97, 8.258, 19.354], [0.618, 4.759, 22.92], [3.097, 6.511, 21.165], [10.225, 4.024, 14.369], [5.818, 6.513, 20.971], [8.676, 1.263, 22.981], [3.425, 4.761, 22.979], [8.346, 6.514, 21.169], [4.241, 4.974, 15.994], [5.661, 3.195, 18.877], [3.054, 8.349, 17.631], [0.617, 8.262, 22.923], [4.468, 8.095, 19.0], [5.817, 10.012, 20.972], [5.745, 9.832, 18.872], [2.252, 1.329, 15.306], [0.389, 6.607, 18.733], [0.571, 3.011, 20.965], [5.866, 1.261, 22.928], [3.1, 3.012, 21.164], [8.677, 8.264, 22.982], [4.571, 3.01, 22.555], [6.581, 1.258, 19.262], [7.235, 1.263, 21.457], [3.424, 1.262, 22.978], [10.093, 8.584, 15.746], [9.897, 0.452, 16.692], [7.236, 4.762, 21.455], [9.846, 8.296, 18.748], [5.839, 6.578, 18.933], [0.285, 10.03, 18.805], [0.568, 10.01, 20.966], [7.05, 4.772, 19.36], [0.569, 6.512, 20.966], [8.678, 4.764, 22.98], [6.412, 9.054, 15.502], [7.233, 8.263, 21.458], [1.987, 4.76, 21.45], [1.71, 1.298, 19.138], [3.009, 4.591, 17.523], [2.734, 1.183, 17.216], [1.553, 3.097, 17.14], [4.568, 10.011, 22.556], [1.818, 8.258, 19.316], [4.945, 7.794, 16.277], [1.741, 4.66, 19.273], [8.31, 4.72, 17.478], [1.985, 1.262, 21.449], [9.822, 6.512, 22.552], [7.714, 7.528, 15.35], [5.866, 4.761, 22.925], [9.72, 4.861, 18.963], [4.569, 6.51, 22.555], [5.821, 3.011, 20.971], [5.847, 5.961, 15.457], [5.579, 10.029, 13.999], [6.844, 10.055, 17.204], [3.424, 8.261, 22.977], [4.165, 10.271, 17.653], [0.617, 1.262, 22.92], [9.624, 6.236, 16.807], [2.074, 6.524, 17.382], [9.605, 1.241, 19.112], [0.306, 3.027, 18.838], [3.096, 10.012, 21.165], [8.346, 10.012, 21.168], [5.865, 8.261, 22.93], [6.784, 6.072, 17.266], [9.492, 3.051, 17.138], [4.427, 9.829, 12.909], [9.71, 1.85, 10.672], [4.5, 5.001, 18.834], [0.215, 9.887, 11.421], [0.255, 2.252, 15.397], [10.458, 8.178, 10.091], [0.021, 0.349, 14.218], [5.721, 6.724, 13.678], [0.433, 5.362, 12.84], [2.446, 5.254, 12.467], [6.914, 3.137, 17.364], [7.169, 0.936, 13.25], [8.333, 2.391, 14.272], [8.104, 1.343, 17.564], [9.992, 6.658, 14.11], [3.507, 8.334, 11.646], [1.805, 0.346, 12.987]]}, "structure_after_r2SCAN": {"cell_angstrom": [10.5, 10.5, 28.0], "elements": "O O O Si O Si Si Si Si O O O Si O O Si O O Si O Si O O Si O Si O Si O Si O O O O O Si O O Si O Si O O O O O O Si O O O O O O O Si O Si Si Si Si O Si O O O O O Si O O O O Hf O Hf Hf O O O O O O O O O Hf Hf O O O Hf O Hf O O O O Hf O Hf O O O Hf O Hf Hf O O O O Hf Hf Hf O Hf Hf O Hf O O O Hf Hf Hf O O O Hf O Hf O O O O O O O O Hf O O O O O Be O O O Lu Lu O O Lu O O Lu O Lu O Be Lu", "tags": "1010011110010111110000110000100011111101010100100001000111101011010101002212212212222111212111222221221121112122122111121111221212211121211112221111111111111111111", "positions_angstrom": [[3.828, 3.26, 11.13], [8.64, 5.703, 7.299], [1.726, 9.65, 8.798], [5.654, 4.928, 6.489], [6.681, 10.021, 8.598], [5.393, 0.468, 8.588], [8.522, 5.537, 11.067], [3.603, 4.857, 11.276], [1.678, 4.804, 9.029], [6.353, 4.644, 7.935], [8.553, 8.902, 7.18], [1.24, 2.36, 12.172], [1.719, 0.686, 8.28], [8.736, 4.374, 12.254], [7.367, 6.532, 11.561], [9.44, 0.271, 10.78], [5.107, 1.316, 9.902], [8.109, 10.473, 11.563], [2.967, 1.622, 5.711], [2.766, 3.223, 5.4], [8.082, 9.222, 8.678], [2.188, 3.916, 7.768], [8.44, 7.91, 9.521], [0.75, 2.434, 10.656], [8.873, 7.211, 5.152], [7.969, 4.474, 8.146], [9.904, 9.843, 5.14], [2.728, 4.519, 6.353], [9.988, 6.278, 11.031], [0.227, 0.651, 5.681], [0.451, 7.987, 6.521], [4.494, 1.259, 5.217], [5.179, 8.254, 11.443], [9.299, 10.189, 9.252], [8.28, 4.664, 9.709], [3.064, 8.709, 8.832], [1.655, 1.602, 9.588], [5.027, 5.588, 11.456], [8.563, 2.838, 5.758], [1.758, 9.602, 16.946], [8.208, 5.837, 5.728], [7.626, 4.569, 14.771], [2.876, 1.287, 7.305], [6.085, 2.326, 12.187], [8.455, 3.114, 7.372], [5.592, 3.574, 5.624], [2.952, 5.327, 9.832], [9.53, 8.482, 5.967], [0.432, 0.506, 7.296], [6.58, 5.996, 5.681], [1.726, 0.815, 5.018], [2.828, 8.053, 10.275], [4.114, 5.325, 6.615], [0.811, 6.047, 8.307], [7.326, 1.817, 5.342], [5.84, 6.894, 11.972], [3.954, 0.782, 12.151], [9.718, 9.823, 15.046], [4.772, 1.964, 11.368], [1.43, 6.865, 7.055], [8.681, 3.798, 13.806], [1.761, 5.754, 5.904], [9.446, 6.955, 15.163], [0.738, 3.981, 10.083], [8.563, 4.352, 5.072], [3.132, 9.05, 12.804], [5.712, 1.647, 7.456], [4.246, 9.758, 8.459], [5.797, 2.002, 5.885], [8.15, 9.918, 14.634], [2.737, 7.598, 7.686], [9.898, 2.016, 5.377], [8.382, 2.786, 20.788], [9.855, 9.785, 22.172], [4.062, 2.432, 17.488], [9.857, 2.785, 22.172], [2.018, 8.035, 21.069], [6.997, 8.019, 18.967], [0.651, 4.533, 22.54], [3.131, 6.285, 20.785], [10.268, 3.944, 14.238], [5.852, 6.287, 20.591], [8.71, 1.036, 22.601], [3.459, 4.535, 22.599], [8.38, 6.288, 20.789], [4.262, 4.733, 15.605], [5.69, 2.981, 18.503], [3.106, 8.125, 17.298], [0.65, 8.036, 22.543], [4.459, 7.915, 18.744], [5.851, 9.785, 20.591], [5.776, 9.602, 18.499], [2.298, 1.108, 14.94], [0.437, 6.38, 18.365], [0.604, 2.784, 20.584], [5.899, 1.035, 22.548], [3.133, 2.785, 20.784], [8.71, 8.037, 22.601], [4.605, 2.784, 22.175], [6.606, 1.034, 18.896], [7.268, 1.036, 21.076], [3.458, 1.036, 22.598], [10.206, 8.362, 15.458], [9.941, 0.2, 16.421], [7.27, 4.536, 21.075], [9.881, 8.064, 18.392], [5.819, 6.399, 18.535], [0.313, 9.797, 18.425], [0.602, 9.784, 20.586], [7.08, 4.556, 18.99], [0.602, 6.286, 20.586], [8.711, 4.538, 22.6], [6.473, 8.749, 15.156], [7.266, 8.037, 21.078], [2.02, 4.534, 21.069], [1.752, 1.07, 18.767], [3.035, 4.357, 17.152], [2.779, 0.949, 16.858], [1.585, 2.857, 16.778], [4.602, 9.785, 22.176], [1.835, 8.03, 18.946], [5.046, 7.523, 16.176], [1.787, 4.426, 18.9], [8.356, 4.491, 17.191], [2.019, 1.036, 21.068], [9.856, 6.286, 22.172], [7.842, 7.288, 15.096], [5.9, 4.535, 22.545], [9.765, 4.625, 18.652], [4.603, 6.284, 22.175], [5.854, 2.784, 20.59], [5.883, 5.699, 15.148], [5.61, 9.97, 13.846], [6.884, 9.799, 16.853], [3.458, 8.035, 22.597], [4.205, 10.051, 17.29], [0.65, 1.036, 22.54], [9.701, 5.993, 16.497], [2.137, 6.294, 17.027], [9.634, 1.02, 18.792], [0.342, 2.787, 18.487], [3.13, 9.786, 20.785], [8.379, 9.786, 20.788], [5.898, 8.035, 22.55], [6.808, 5.79, 16.91], [9.516, 2.821, 16.819], [4.426, 9.929, 12.857], [9.741, 1.858, 10.598], [4.532, 4.78, 18.44], [0.249, 9.904, 11.303], [0.264, 2.079, 15.08], [10.487, 8.142, 10.034], [0.038, 0.153, 13.959], [5.762, 6.985, 13.613], [0.566, 5.11, 12.612], [2.603, 5.292, 12.438], [6.947, 2.911, 17.0], [7.191, 0.845, 13.135], [8.527, 2.21, 14.06], [8.121, 1.102, 17.238], [10.091, 6.476, 13.805], [3.623, 8.316, 11.552], [1.864, 0.287, 12.841]]}, "run_times": ["melt and quench of 2 cells with the learned potential PET-MAD, 64 runs (163 atoms): 2,660 to 5,688 s each on 4 vCPUs (AMD EPYC, Intel Xeon).", "r²SCAN relaxation, 128 runs (163 atoms): 134 to 571 s each on 16 vCPUs (AMD EPYC, Intel Xeon).", "HSE06 single point, 4 runs (163 atoms): 427 to 854 s each on 16 vCPUs (AMD EPYC, Intel Xeon)."]}